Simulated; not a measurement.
{"reaction": "AlMe3(py) → AlMe3 + pyridine", "what": "Loss of py from trimethyl(pyridine)aluminium as a neutral molecule, in the gas", "ligands": {"Me": "methyl", "py": "pyridine"}, "about": "Each species is calculated as one uncharged molecule in vacuum, in its lowest form found, whatever its form in a real solid, liquid or vapour. Molecules are chosen to fill series, and some have never been made.", "series": ["Loss of py from MMe3(py) as a neutral molecule, in the gas", "Loss of L from AlMe3L as a neutral molecule, in the gas", "Loss of py from Al(py)Z3 as a neutral molecule, in the gas"], "method": {"program": "The DFT code, in Gaussian basis sets, with all electrons and scalar relativity (X2C).", "structures": "Shapes, conformers and spins were searched with the learned potential OrbMol-v2. The lowest few of each spin were then relaxed in PBE0-D3(BJ), which also gave the harmonic vibrations. That used x2c-TZVPPall on C and H, and the energies' basis on other atoms.", "energies": "Single points on those structures, each with a search for lower electronic states, in x2c-TZVPPall (quadruple zeta from K on) with added diffuse functions, and with no counterpoise correction. Open shells are unrestricted, and so is a singlet where that lowers it. Each species has the spin that is lowest in ωB97M-V, which is the main method. ωB97M(2) is a double hybrid.", "CCSD(T)": "On restricted Hartree–Fock orbitals, in x2c-TZVPPall, plus MP2's change on going to x2c-QZVPPall with added diffuse functions. Hf to Hg instead have cc-pwCVTZ-PP and cc-pwCVQZ-PP, with core potentials. The valence is correlated, with any shells just under it, and the rest is frozen. It isn't extrapolated to a complete basis.", "thermal_terms": "An ideal gas at 1 bar, of rigid rotors with PBE0-D3(BJ)'s unscaled harmonic vibrations. The entropy of modes under about 100 cm⁻¹ is damped by Grimme's formula. Only one conformer counts, so entropies and free energies of floppy molecules are rough. All the methods share these terms, and the spin–orbit shift.", "charges_and_bond_orders": "Intrinsic charges and spin populations come from the DFT code's own form of intrinsic atomic orbitals, and bond orders are Wiberg–Mayer indices in similar orbitals.", "spin_orbit_coupling": "Only degenerate radicals' first-order lowering is counted, from their PBE0 orbitals, or for a free atom from the DFT code's built-in PBE atom."}, "check_against_measurements": "On 25 measured binding enthalpies of neutral ligands (mostly CO on transition metals, and amines and ethers on group 13), ωB97M-V is off by a mean of 13 kJ/mol (12%), and misses the marks that were set beforehand. Its changes between like molecules are 52% off, and 23 of the 27 clear ones have the right sign. The other methods' mean errors are PBE0-D3(BJ) 14% (a miss), r²SCAN-D4 17% (a miss), ωB97M(2) 27% (a miss), CCSD(T) 9.9% on 18. CCSD(T)'s leaves out 2 cases with a free Cu atom or opposed spins, withheld by a rule made after this check showed that such values can be far off.", "check_of_the_search": "Of 139 random reactions that were searched again, with 2.5 times the effort and other random starts, 0 of 263 species and 2 of 32 saddles came out over 4 kJ/mol lower. The largest fall in a barrier was 41 kJ/mol (13%). The reaction enthalpies moved by a mean of 0.1 kJ/mol (0.04%). That leaves out 1 whose repeat hadn't ended.", "products_less_reactants": {"enthalpy_at_298_K_kJ_per_mol": {"ωB97M-V": 108.1, "PBE0-D3(BJ)": 109.4, "r²SCAN-D4": 112.2, "ωB97M(2)": 109.3, "CCSD(T)": 111.4}, "agreement": "The 5 values agree on its sign. They span 4 kJ/mol, or 4% of ωB97M-V's.", "its_parts_kJ_per_mol": {"ωB97M-V electronic energy": 115.1, "spin–orbit shift": 0.0, "PBE0-D3(BJ) zero-point energy": -8.0, "heating to 298 K": 1.0}, "PBE0-D3(BJ)_entropy_at_298_K_J_per_mol_K": 167, "ωB97M-V_Gibbs_energy_at_1_bar_kJ_per_mol": {"298 K": 58, "500 K": 25, "700 K": -7}, "D3(BJ)_dispersion's_part_of_PBE0's_value_kJ_per_mol": 16.7}, "the_broken_bond_in_PBE0-D3(BJ)": {"ligand": "py", "distances_Å": {"Al–N": 2.057}, "bond_order": 0.41, "relaxed_force_constant_N_per_m": 107, "ligand's_intrinsic_charge_e": 0.25, "ligand's_Bader_charge_e": 0.01, "electronic_energy_to_part_the_unrelaxed_fragments_kJ_per_mol": 140, "their_relaxation_afterwards_kJ_per_mol": {"the rest": -23, "the ligand": -1}}, "ceilings_on_the_rate": {"method": "A rough ceiling, as no path was searched: the equilibrium constant, times the rate at which the two products would rejoin if every collision of hard spheres 5 Å across did so, and at most kT/h. A barrier to rejoining, a change of spin or the need to line up makes the real rate lower, perhaps by powers of ten. It's the forward rate alone, in the high-pressure limit, so a small molecule at a reactor's pressure can be far slower, and a surface far faster. The rates aren't checked against measurements, and an error of 10 kJ/mol changes one 8-fold at 300 °C. The methods share their entropies, whose error can be tenfold too, and isn't in the spread.", "200 °C": {"log10_of_the_rate_per_s": {"ωB97M-V": 6.6, "PBE0-D3(BJ)": 6.4, "r²SCAN-D4": 6.1, "ωB97M(2)": 6.4, "CCSD(T)": 6.2}, "spread_across_methods_in_powers_of_ten": 0.5, "in_ωB97M-V": {"set_by": "the products' parting", "ΔH_kJ_per_mol": 106, "log10_of_the_prefactor_of_exp(−ΔH/RT)_per_s": 18.3}}, "300 °C": {"log10_of_the_rate_per_s": {"ωB97M-V": 8.6, "PBE0-D3(BJ)": 8.5, "r²SCAN-D4": 8.2, "ωB97M(2)": 8.5, "CCSD(T)": 8.3}, "spread_across_methods_in_powers_of_ten": 0.4, "in_ωB97M-V": {"set_by": "the products' parting", "ΔH_kJ_per_mol": 104, "log10_of_the_prefactor_of_exp(−ΔH/RT)_per_s": 18.1}}, "400 °C": {"log10_of_the_rate_per_s": {"ωB97M-V": 10.0, "PBE0-D3(BJ)": 9.9, "r²SCAN-D4": 9.6, "ωB97M(2)": 9.9, "CCSD(T)": 9.7}, "spread_across_methods_in_powers_of_ten": 0.3, "in_ωB97M-V": {"set_by": "the products' parting", "ΔH_kJ_per_mol": 103, "log10_of_the_prefactor_of_exp(−ΔH/RT)_per_s": 17.9}}}, "species": [{"species": "AlMe3(py)", "name": "trimethyl(pyridine)aluminium", "formula": "C8H14AlN", "spin": "singlet", "starts_relaxed": {"by the learned potential": 40, "by DFT, until clearly higher": 1}, "in_PBE0-D3(BJ)": {"bonds_to_the_centre": [{"ligand": "Me", "count": 3, "distances_Å": {"Al–C": 1.981}, "bond_order": 0.78, "relaxed_force_constant_N_per_m": 207, "ligand's_intrinsic_charge_e": -0.44}, {"ligand": "py", "count": 1, "distances_Å": {"Al–N": 2.057}, "bond_order": 0.41, "relaxed_force_constant_N_per_m": 107, "ligand's_intrinsic_charge_e": 0.25}], "angles_degrees": {"C–Al–C": [116, 117], "C–Al–N": [100, 101, 102]}, "centre's_charge_e": {"intrinsic": 1.06, "Bader": 2.35}, "dipole_moment_D": 6.65, "highest_filled_level_eV": -6.53, "orbital_gap_eV": 4.51, "zero_point_energy_kJ_per_mol": 519.4, "entropy_at_298_K_J_per_mol_K": 470, "strongest_harmonic_infrared_bands_[cm⁻¹,km/mol]": [[706, 209], [728, 281], [1209, 112], [3015, 54], [3091, 172]], "atoms_Å": "Al 0.000 0.000 0.000; C 1.086 -1.580 -0.499; H 2.118 -1.286 -0.716; H 1.143 -2.335 0.293; H 0.708 -2.081 -1.396; C 0.330 0.754 1.804; H 1.289 1.282 1.834; H 0.375 -0.007 2.591; H -0.436 1.479 2.099; C -0.389 1.299 -1.446; H -0.732 0.834 -2.377; H -1.124 2.062 -1.165; H 0.528 1.842 -1.700; C -2.915 -0.526 -0.407; C -4.148 -1.119 -0.209; C -4.263 -2.115 0.745; C -3.140 -2.484 1.468; C -1.946 -1.842 1.210; N -1.835 -0.882 0.290; H -2.764 0.258 -1.138; H -4.998 -0.799 -0.797; H -5.215 -2.599 0.923; H -3.184 -3.257 2.223; H -1.037 -2.090 1.745"}}, {"species": "AlMe3", "name": "trimethylaluminium (TMA)", "formula": "C3H9Al", "spin": "singlet", "starts_relaxed": {"by the learned potential": 16, "by DFT, until clearly higher": 1}, "in_PBE0-D3(BJ)": {"bonds_to_the_centre": [{"ligand": "Me", "count": 3, "distances_Å": {"Al–C": 1.957}, "bond_order": 0.82, "relaxed_force_constant_N_per_m": 226, "ligand's_intrinsic_charge_e": -0.39}], "angles_degrees": {"C–Al–C": [119, 120, 121]}, "centre's_charge_e": {"intrinsic": 1.19, "Bader": 2.3}, "dipole_moment_D": 0.01, "highest_filled_level_eV": -7.54, "orbital_gap_eV": 7.11, "zero_point_energy_kJ_per_mol": 277.2, "entropy_at_298_K_J_per_mol_K": 356, "strongest_harmonic_infrared_bands_[cm⁻¹,km/mol]": [[710, 88], [755, 318], [1215, 91], [3097, 34], [3124, 45]], "atoms_Å": "Al 0.000 0.000 0.000; C -1.890 -0.506 -0.038; H -2.042 -1.444 0.507; H -2.235 -0.693 -1.060; H -2.550 0.240 0.410; C 0.627 1.535 1.042; H -0.177 2.063 1.559; H 1.144 2.259 0.404; H 1.358 1.224 1.796; C 1.309 -1.064 -0.994; H 1.976 -1.596 -0.306; H 0.851 -1.812 -1.645; H 1.955 -0.432 -1.612"}}, {"species": "pyridine", "name": "pyridine", "formula": "C5H5N", "smiles": "c1ccncc1", "spin": "singlet"}], "run_times": ["search over shapes, conformers and spins, with the learned potential OrbMol-v2, 3 runs (11 to 24 atoms): 12 to 228 s each on 4 vCPUs (AMD EPYC).", "PBE0-D3(BJ) relaxations and vibrations, in the DFT code (24 atoms): 211 s on 8 vCPUs (AMD EPYC).", "single points in four functionals, with PBE0's charges and bond orders, in the DFT code (24 atoms): 166 s on 8 vCPUs (AMD EPYC).", "PBE0-D3(BJ) relaxations and vibrations, in the DFT code, 2 runs (11 to 13 atoms): 23 s each on 4 vCPUs (AMD EPYC).", "single points in four functionals, with PBE0's charges and bond orders, in the DFT code, 2 runs (11 to 13 atoms): 44 to 45 s each on 4 vCPUs (AMD EPYC).", "CCSD(T) in a triple-zeta basis, and MP2 in a quadruple-zeta one, in the DFT code (24 atoms): 412 s on 32 vCPUs (AMD EPYC).", "CCSD(T) in a triple-zeta basis, and MP2 in a quadruple-zeta one, in the DFT code, 2 runs (11 to 13 atoms): 12 to 17 s each on 16 vCPUs (AMD EPYC).", "PBE0-D3(BJ) single points of the two unrelaxed fragments, in the DFT code (13 atoms): 10 s on 8 vCPUs (AMD EPYC)."]}